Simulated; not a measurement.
{"formula": "PuAgSn", "space_group": "P6_3/mmc", "property": "electric field gradients and quadrupole couplings", "method": {"name": "r²SCAN", "program": "dft", "known_error": "In our tests on 74 crystals, none a known magnet or with a U, 83 quadrupole couplings lay typically 10% from the measured ones, but small ones can be far off, and in four salts with nearly degenerate d orbitals Fe's Mössbauer splittings were mostly 1.6 to 3 times too large."}, "notes": ["The gradients are for atoms at rest. Vzz is the tensor's principal value of largest size.", "Spin–orbit coupling is left out, which can move the gradients at and beside Pu and Sn. In our tests it moved some heavy elements' by next to nothing, and Bi's in Bi₂Se₃ by over half.", "The gradients are those of the magnetic state, whose order, uneven filling of the orbitals or slight distortion can give a site a gradient or an asymmetry that the structure's symmetry forbids. Where it makes a site's atoms differ, the largest is given.", "The remaining notes are on the crystal's structure and ground state.", "A partly filled 5f shell has several states in r²SCAN, and a calculation can end in one that is up to 0.1 eV per atom above the lowest, with another gap and another ranking of the magnetic orders. In our tests, r²SCAN's volumes for metals with moments on plutonium ran from 6% too small to 10% too large.", "The ground state's moments on plutonium are the spins alone, without the orbital moments that spin–orbit coupling brings. The real moments on plutonium, and their order, may be quite different, and in many such metals they vanish.", "DFT can miss strong correlation in the 5f bands of plutonium, so the real states at the Fermi level may be quite different.", "r²SCAN can give a metal moments that are too large, or that the real one lacks, and can choose the wrong order."], "caution": "Some of these results are doubtful; see the notes after them.", "structure": {"cell": {"a": 4.975, "c": 6.61}, "sites": [["Pu", "2a", 0, 0, 0], ["Ag", "2c", "1/3", "2/3", 0.25], ["Sn", "2d", "1/3", "2/3", 0.75]], "relaxed_in": "r²SCAN", "starting_structure": "a calculated one from the Open Quantum Materials Database"}, "values": {"sites": {"Pu": {"Vzz_1e21_V_per_m2": null}, "Ag": {"Vzz_1e21_V_per_m2": 3.64, "asymmetry": 0.0, "Vzz_axis": "along c"}, "Sn": {"Vzz_1e21_V_per_m2": 11.3, "asymmetry": 0.0}}}, "ground_state": {"method": "r²SCAN", "program": "dft", "energy_above_hull_meV_per_atom": 16, "magnetic_order": "ferromagnetic", "kind_of_order_is_decided_in_this_method": false}, "notes_on_the_results": {"notes": ["In 10²¹ V/m², Vzz comes out as +1.86 (asymmetry 0.00) at Pu. That isn't given as a value, since the f shell may be partly filled, and this calculation can't be relied on for which of its orbitals are filled.", "By Löwdin's projections, Ag's d orbitals hold 9.74 electrons, and dxy + dx²−y² − (dxz + dyz)/2 − dz² is −0.03, with z along the axis of Vzz. These counts move charge from anions to cations, so they compare only between sites with like neighbours, and to about 0.03 electron. A positive imbalance makes Vzz more positive, but uneven p orbitals, which aren't counted, often outweigh it.", "At Sn, a coarser mesh of k-points may change the gradient by up to a quarter, or by 0.04 × 10²¹ V/m² where it is small.", "The remaining notes are on the crystal's structure and ground state.", "The crystal lies 16 meV per atom above another structure of this formula, one built by analogy with a form of CeAgSn, in space group P6_3/mmc too, with much the same sites but 6% larger in volume.", "The magnetic order is undecided, since the lowest states are too close to rank with confidence.", "Spin–orbit coupling takes the ground state's density of states at the Fermi level from 1.20 to 0.96 per eV per atom. So large a change may come from a sharp peak, and is then unreliable."]}, "run_times": {"this_property": ["r²SCAN single point with electric field gradients, 2 runs (6 atoms, spin-polarised): 43 s (1,690 k-points) and 56 s (3,757 k-points) on 16 vCPUs (Intel Xeon).", "r²SCAN single point (6 atoms, 1,152 k-points, spin-polarised): 2.6 min on 4 vCPUs (Intel Xeon).", "Together these used 37 vCPU-minutes."]}}